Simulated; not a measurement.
{"material": "amorphous SiO₂/largely crystalline HfO₂ with an oxide layer of 75% Eu and 25% La", "family": "dipole layers between amorphous silica and largely crystalline hafnia", "design": {"dopant": "Eu", "codopant": "La", "share": 25}, "added_cations_1e14_per_cm2": {"Eu": 5.44, "La": 1.81}, "method": "Learned potentials made this structure. NEP89 quenched the two films, and PET-MAD relaxed them, and then, with every mass set to 25 u, melted the middle of the stack at 5000 K, held it at 3200 K for 4.5 ps, cooled it to 1400 K in 9 ps and then to 100 K, and relaxed it. r²SCAN in VASP at 420 eV (PAW, Γ point, dipole correction) then relaxed it for up to 12 steps, towards 0.12 eV/Å. Atoms tagged 0 stayed where the potentials put them, and those tagged 2 moved as one body. A threshold shift is the vacuum step of a blank, which is the same stack with a layer of HfO₂, less this stack's. The learned potential is poor for open 4f shells, so it melted Y in place of Eu, and only the DFT relaxation tells the two apart. There Eu is trivalent, with its 4f electrons held in the core, so their levels are left out of the gap. Our DFT code has no PAW file of Eu, Gd or Yb with 4f in the core, so VASP calculated these cells. The undoped ones are our DFT code's.", "check_against_measurements": "This method missed its check: for six elements, differences between mean shifts were 0.32 V off, where 0.25 was allowed and predicting no change gives 0.44. That supports a large change's direction, and not its size. The other quantities are unchecked. No measured shift was compared for Eu.", "limits": "There is no silicon channel, gate metal or fixed charge, and the layer was put at the interface by hand. The potentials have no explicit long-range electrostatics. PET-MAD's energies favour large dipoles more than r²SCAN's do, so it probably exaggerates differences between layers. The slab's free faces can set its gap. The melt's height is fixed by an assumed volume for each oxide, which the added thickness mostly repeats.", "note": "This is one small glass. Its step scatters from glass to glass by 0.6 to 1.2 V, depending on the layer, so only the mean of many is a prediction. A state's shares are of its weight inside VASP's PAW spheres, and another division would give other shares.", "zero_of_the_shifts": "The blank only adds HfO₂ to HfO₂, which should shift nothing, yet its vacuum step lies 0.26 ± 0.05 V from that of the stack with no layer, for an unknown cause. So the zero of these shifts is unsure by about that much, and those from the blank were mostly more negative than the measured ones.", "threshold_shift_of_all_cells_V": {"mean": -0.453, "standard_error": 0.068, "cells": 128, "mean_from_the_stack_with_no_layer": -0.188}, "r2SCAN": {"vacuum_step_hafnia_less_silica_eV": -1.472, "slab_gap_eV": 4.257, "highest_filled_state_shares": {"O": 0.9, "Si": 0.0, "Hf": 0.0, "La": 0.0, "Eu": 0.1}, "lowest_empty_state_shares": {"O": 0.14, "Si": 0.0, "Hf": 0.83, "La": 0.02, "Eu": 0.0}, "threshold_shift_V": -0.021, "largest_force_left_eV_per_angstrom": 0.653, "dopants": {"Eu": {"effective_coordination_number": 5.45, "oxygen_bond_angstrom": 2.32, "share_of_its_oxygens_on_Si": 0.73, "share_of_its_oxygens_on_Hf": 0.35}, "La": {"effective_coordination_number": 3.85, "oxygen_bond_angstrom": 2.368, "share_of_its_oxygens_on_Si": 0.56, "share_of_its_oxygens_on_Hf": 0.44}}, "Si_O_Si_bridges": 37, "oxygens_on_one_Si": 22, "O_O_bonds": 0}, "HSE06_on_that_structure": {"slab_gap_eV": 5.461}, "structure_from_the_learned_potentials": {"cell_angstrom": [10.5, 10.5, 29.0], "elements": "O Si Si O O Si Si O O Si O O Si O O O O O Si O O O O O O O O O Si O O Si O O O Si Si O O O Si O O O Si O O Si O O Si Si Si O Si O O O O Si O O Si Si Si O Si Si O O O O Hf Hf O Hf Hf O O O Hf Hf O O O O O O O O O O Hf O O O Hf Hf Hf O O O O O O Hf O Hf O O O O O O O O O Hf Hf Hf O O O Hf O O O Hf O O Hf Hf Hf O O Hf O O Hf O O Hf O Hf O O La Eu Eu Eu O O O O O O O O La O Eu Eu Eu O", "tags": "10001011111010010011000010101010111011110000100001011100011010100010011012111211221212221212222112122111222112121122222121111112121121222211112211111111111111111111", "positions_angstrom": [[10.444, 0.015, 9.955], [2.773, 7.508, 5.915], [5.548, 6.995, 6.719], [3.584, 1.217, 7.66], [4.959, 9.563, 8.796], [3.217, 6.475, 8.425], [10.488, 4.924, 10.383], [2.705, 2.256, 11.678], [10.132, 3.182, 16.064], [6.207, 5.35, 15.087], [8.309, 2.484, 9.11], [2.497, 7.604, 7.514], [1.534, 7.889, 15.251], [8.548, 8.969, 5.757], [0.393, 4.509, 6.493], [3.175, 10.342, 10.018], [6.854, 7.806, 7.231], [10.115, 5.268, 8.856], [4.292, 0.589, 8.942], [7.444, 4.525, 14.465], [9.142, 8.653, 8.327], [6.147, 5.694, 5.957], [2.276, 0.732, 5.527], [8.913, 0.657, 7.294], [1.308, 3.993, 10.402], [10.33, 0.14, 5.15], [6.22, 9.523, 16.47], [8.212, 4.478, 7.201], [10.093, 10.302, 14.505], [4.796, 1.503, 5.377], [9.177, 4.204, 10.989], [2.027, 4.667, 6.447], [3.302, 7.353, 9.841], [0.324, 8.839, 14.666], [5.076, 1.839, 9.596], [0.05, 9.358, 8.747], [5.311, 3.469, 9.411], [2.843, 7.401, 14.253], [9.396, 8.43, 11.569], [1.57, 8.593, 11.882], [6.69, 4.342, 6.658], [7.545, 0.778, 5.033], [4.416, 7.71, 5.762], [2.776, 3.269, 6.037], [0.298, 7.876, 11.09], [5.593, 3.934, 7.8], [2.401, 5.958, 5.479], [9.656, 5.201, 7.309], [9.346, 6.672, 6.698], [1.162, 1.745, 17.882], [8.824, 0.057, 5.762], [2.739, 3.777, 11.188], [4.093, 8.884, 10.027], [0.737, 8.113, 9.526], [1.202, 10.078, 5.855], [2.55, 5.073, 7.935], [4.798, 6.534, 8.079], [0.432, 6.243, 11.26], [3.967, 4.142, 10.084], [6.364, 1.635, 5.79], [6.571, 3.849, 10.365], [6.475, 1.238, 7.373], [8.023, 3.098, 10.623], [3.366, 1.736, 6.144], [7.773, 1.135, 8.356], [0.888, 9.844, 7.445], [0.995, 3.059, 16.865], [8.456, 7.984, 7.023], [6.737, 3.186, 5.545], [2.833, 4.93, 12.368], [7.484, 0.097, 9.539], [1.851, 8.677, 5.261], [4.517, 2.956, 19.906], [4.578, 2.074, 23.541], [2.844, 9.744, 20.332], [7.976, 2.808, 19.79], [1.046, 8.287, 19.862], [2.827, 0.926, 23.965], [9.861, 0.318, 16.073], [8.169, 4.295, 18.508], [2.825, 9.992, 22.437], [6.33, 9.99, 22.436], [2.906, 7.285, 19.987], [4.578, 3.327, 21.959], [8.485, 9.35, 18.039], [6.33, 8.617, 23.906], [9.828, 8.616, 23.917], [8.089, 8.579, 21.954], [0.812, 6.454, 15.441], [2.826, 6.178, 23.966], [6.388, 9.659, 20.192], [4.578, 0.602, 22.15], [9.825, 4.736, 22.442], [8.077, 5.855, 22.146], [6.329, 0.925, 23.964], [8.034, 1.441, 18.13], [8.078, 8.381, 19.794], [4.577, 7.325, 23.538], [2.88, 5.815, 18.569], [1.07, 8.579, 21.954], [8.08, 3.329, 21.957], [9.764, 9.737, 20.253], [1.023, 6.759, 18.42], [6.164, 1.84, 19.699], [1.077, 0.606, 22.148], [2.824, 4.738, 22.444], [4.576, 5.852, 22.151], [1.048, 3.06, 19.899], [6.318, 4.338, 20.314], [6.329, 3.367, 23.912], [2.692, 4.466, 20.258], [8.08, 0.606, 22.146], [8.525, 10.098, 14.028], [10.016, 4.491, 20.324], [1.076, 3.327, 21.962], [2.823, 8.618, 23.906], [6.327, 6.177, 23.964], [8.08, 2.072, 23.539], [6.327, 4.739, 22.441], [6.434, 5.592, 18.662], [4.579, 8.577, 21.954], [4.259, 1.702, 17.983], [4.764, 6.968, 18.283], [6.124, 0.633, 17.756], [9.754, 7.168, 20.118], [6.214, 1.911, 16.205], [2.734, 1.866, 20.04], [8.079, 7.325, 23.537], [1.064, 9.726, 18.435], [9.823, 3.364, 23.915], [9.802, 0.365, 18.276], [2.767, 0.344, 18.644], [1.074, 7.326, 23.538], [3.264, 5.826, 16.609], [9.824, 6.173, 23.966], [9.828, 9.987, 22.439], [9.827, 0.922, 23.967], [1.075, 5.853, 22.15], [4.729, 8.37, 19.856], [9.869, 1.903, 19.806], [4.52, 4.355, 18.499], [9.788, 5.707, 18.725], [2.827, 3.367, 23.917], [1.077, 2.072, 23.544], [2.331, 3.242, 15.968], [8.063, 2.01, 11.814], [8.07, 8.431, 15.859], [3.186, 7.141, 12.155], [2.427, 5.132, 14.72], [8.463, 10.358, 11.39], [8.118, 6.801, 18.115], [4.664, 8.619, 11.48], [1.0, 4.225, 18.108], [4.76, 4.705, 14.62], [6.209, 6.992, 15.087], [0.306, 0.685, 13.353], [6.434, 7.118, 20.079], [2.41, 8.708, 16.336], [8.215, 2.479, 15.022], [6.226, 4.966, 16.702], [1.523, 0.452, 11.538], [4.581, 3.414, 16.491], [4.429, 7.957, 16.318], [4.396, 9.659, 18.256]]}, "structure_after_r2SCAN": {"cell_angstrom": [10.5, 10.5, 29.0], "elements": "O Si Si O O Si Si O O Si O O Si O O O O O Si O O O O O O O O O Si O O Si O O O Si Si O O O Si O O O Si O O Si O O Si Si Si O Si O O O O Si O O Si Si Si O Si Si O O O O Hf Hf O Hf Hf O O O Hf Hf O O O O O O O O O O Hf O O O Hf Hf Hf O O O O O O Hf O Hf O O O O O O O O O Hf Hf Hf O O O Hf O O O Hf O O Hf Hf Hf O O Hf O O Hf O O Hf O Hf O O La Eu Eu Eu O O O O O O O O La O Eu Eu Eu O", "tags": "10001011111010010011000010101010111011110000100001011100011010100010011012111211221212221212222112122111222112121122222121111112121121222211112211111111111111111111", "positions_angstrom": [[10.434, 0.046, 9.89], [2.773, 7.508, 5.915], [5.548, 6.995, 6.719], [3.584, 1.217, 7.66], [4.921, 9.512, 8.71], [3.217, 6.475, 8.425], [10.444, 4.848, 10.357], [2.603, 2.19, 11.666], [9.801, 2.999, 15.457], [5.793, 5.115, 14.43], [8.266, 2.474, 9.149], [2.497, 7.604, 7.514], [1.336, 7.914, 14.977], [8.548, 8.969, 5.757], [0.393, 4.509, 6.493], [3.221, 10.301, 10.03], [6.854, 7.806, 7.231], [10.115, 5.268, 8.856], [4.306, 0.546, 8.915], [7.127, 4.386, 13.913], [9.142, 8.653, 8.327], [6.147, 5.694, 5.957], [2.276, 0.732, 5.527], [8.913, 0.657, 7.294], [1.181, 3.808, 10.296], [10.33, 0.14, 5.15], [5.927, 9.128, 15.86], [8.212, 4.478, 7.201], [9.79, 10.154, 14.152], [4.796, 1.503, 5.377], [9.114, 4.166, 10.999], [2.027, 4.667, 6.447], [3.36, 7.291, 9.87], [0.47, 9.042, 14.199], [5.102, 1.793, 9.578], [0.05, 9.358, 8.747], [5.269, 3.426, 9.377], [2.642, 7.242, 14.144], [9.7, 8.461, 11.588], [1.884, 8.383, 11.828], [6.69, 4.342, 6.658], [7.545, 0.778, 5.033], [4.416, 7.71, 5.762], [2.776, 3.269, 6.037], [0.539, 7.778, 11.083], [5.593, 3.934, 7.8], [2.401, 5.958, 5.479], [9.656, 5.201, 7.309], [9.346, 6.672, 6.698], [0.732, 1.276, 17.258], [8.824, 0.057, 5.762], [2.626, 3.683, 11.074], [4.122, 8.831, 10.001], [0.812, 8.132, 9.502], [1.202, 10.078, 5.855], [2.55, 5.073, 7.935], [4.798, 6.534, 8.079], [0.391, 6.15, 11.226], [3.887, 4.032, 10.017], [6.364, 1.635, 5.79], [6.495, 3.869, 10.359], [6.475, 1.238, 7.373], [7.927, 3.102, 10.635], [3.366, 1.736, 6.144], [7.773, 1.135, 8.356], [0.888, 9.844, 7.445], [0.621, 2.623, 16.285], [8.456, 7.984, 7.023], [6.737, 3.186, 5.545], [2.624, 4.924, 12.132], [7.442, 0.059, 9.478], [1.851, 8.677, 5.261], [4.067, 2.4, 19.292], [4.189, 1.479, 22.949], [2.483, 9.193, 19.688], [7.536, 2.301, 19.211], [0.648, 7.756, 19.302], [2.438, 0.33, 23.373], [9.445, 0.084, 15.687], [7.74, 3.787, 17.919], [2.436, 9.396, 21.846], [5.941, 9.395, 21.844], [2.49, 6.75, 19.475], [4.188, 2.732, 21.367], [8.157, 8.827, 17.477], [5.941, 8.022, 23.314], [9.439, 8.021, 23.325], [7.699, 7.984, 21.363], [0.348, 6.628, 15.102], [2.436, 5.583, 23.374], [6.031, 9.084, 19.709], [4.189, 0.007, 21.558], [9.436, 4.141, 21.85], [7.688, 5.26, 21.554], [5.939, 0.33, 23.372], [7.61, 0.934, 17.629], [7.695, 7.852, 19.232], [4.188, 6.729, 22.946], [2.489, 5.281, 18.088], [0.68, 7.983, 21.363], [7.691, 2.734, 21.366], [9.341, 9.192, 19.723], [0.635, 6.237, 17.902], [5.706, 1.316, 19.054], [0.687, 0.011, 21.557], [2.435, 4.143, 21.852], [4.187, 5.257, 21.56], [0.669, 2.485, 19.308], [5.93, 3.776, 19.74], [5.94, 2.771, 23.32], [2.332, 3.88, 19.694], [7.69, 0.01, 21.554], [8.29, 9.643, 13.658], [9.624, 3.944, 19.734], [0.687, 2.732, 21.37], [2.434, 8.023, 23.314], [5.938, 5.582, 23.373], [7.69, 1.477, 22.948], [5.938, 4.144, 21.849], [6.04, 5.101, 18.12], [4.189, 7.982, 21.363], [3.809, 1.184, 17.244], [4.324, 6.44, 17.831], [5.72, 0.274, 17.09], [9.359, 6.634, 19.572], [5.895, 1.615, 15.606], [2.332, 1.282, 19.339], [7.69, 6.729, 22.945], [0.601, 9.257, 17.947], [9.434, 2.769, 23.324], [9.389, -0.103, 17.797], [2.406, -0.292, 17.904], [0.685, 6.73, 22.947], [2.792, 5.323, 16.12], [9.435, 5.578, 23.375], [9.438, 9.391, 21.848], [9.438, 0.326, 23.375], [0.686, 5.258, 21.559], [4.347, 7.862, 19.324], [9.46, 1.402, 19.26], [4.176, 3.839, 17.918], [9.394, 5.192, 18.19], [2.438, 2.772, 23.325], [0.687, 1.476, 22.952], [1.899, 2.84, 15.313], [7.874, 2.01, 11.834], [7.765, 7.991, 15.335], [3.741, 6.922, 12.281], [1.697, 4.969, 14.279], [8.459, 10.237, 11.328], [7.738, 6.3, 17.576], [4.893, 8.6, 11.365], [0.67, 3.725, 17.58], [4.395, 4.437, 13.959], [5.678, 6.745, 14.17], [-0.259, 0.766, 13.038], [6.061, 6.575, 19.512], [2.227, 8.67, 16.14], [7.878, 2.304, 14.352], [5.749, 4.915, 16.071], [1.474, 0.284, 11.555], [4.132, 3.08, 15.796], [4.184, 7.556, 15.893], [4.19, 9.188, 17.752]]}, "run_times": ["melt and quench of 2 cells with the learned potential PET-MAD, 64 runs (164 atoms): 1,841 to 7,386 s each on 4 vCPUs (AMD EPYC, Intel Xeon).", "r²SCAN relaxation in VASP, 128 runs (164 atoms): 1,684 to 7,032 s each on 16 vCPUs (AMD EPYC, Intel Xeon).", "HSE06 single point in VASP, 4 runs (164 atoms): 1,469 to 5,395 s each on 16 vCPUs (AMD EPYC, Intel Xeon)."]}